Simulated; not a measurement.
{"title": "On fluorinated monoclinic HfO₂(-111), with 18.3 F per nm², BBr₃ hands one Br to one Hf atom, and leaves with one of the surface's halogen atoms", "sort": "barrier of a ligand exchange", "process": "A model of a step in thermal atomic layer etching. Materials and reagents are varied systematically, so this pair needn't be a known or workable etch.", "equation": "F* + BBr₃ → Br* + BFBr₂", "notation": "A star marks what is bound to the surface. Each gas is the one written molecule, though some would condense or form dimers, as those of Al and Ga do strongly.", "surface": "fluorinated monoclinic HfO₂(-111), with 18.3 F per nm². The reacting atom is one of the top Hf atoms, chosen for its bonds to F. It starts with 5 F and 3 O as neighbours, of which 1 F is terminal. Only paths that hand the ligand to that atom were searched.", "series": [{"series": "On fluorides and fluorinated surfaces, BBr₃ hands one Br to a metal atom, and leaves with one of the surface's halogen atoms", "what_changes": "the surface", "here": "fluorinated monoclinic HfO₂(-111), with 18.3 F per nm²"}, {"series": "On surfaces of HfO₂ that end in a halide, BBr₃ hands one Br to a metal atom, and leaves with one of the surface's halogen atoms", "what_changes": "the face or the site", "here": "fluorinated monoclinic HfO₂(-111), with 18.3 F per nm²"}, {"series": "On fluorinated monoclinic HfO₂(-111), with 18.3 F per nm², a reagent hands one Br to one Hf atom, and leaves with one of the surface's halogen atoms", "what_changes": "the reagent", "here": "BBr₃"}, {"series": "On fluorinated monoclinic HfO₂(-111), with 18.3 F per nm², BL₃ hands one L to one Hf atom, and leaves with one of the surface's halogen atoms", "what_changes": "the ligand L", "here": "Br"}], "method": {"slab": "The slab was cut from the bulk crystal, with 3 trilayers, of which the lowest is held. Some of the top layer's O were each exchanged for two F, at places that were sought with the learned potential PET-MAD and ranked in r²SCAN+rVV10. That layer is an oxyfluoride, with about a quarter of the F below the surface. Its back has the same ending, which is held too. For this record DFT relaxed all but the 48 held atoms of the slab's 132 (Hf₃₆O₄₈F₄₈), in a periodic cell of 11.87 by 12.09 Å at 114° (1.31 nm²) that is 27.5 Å high.", "dft": "Plane-wave PAW DFT, with a cutoff of 570 eV (around which the plane waves fade out), the Γ point alone, Gaussian smearing of 0.02 eV and a dipole correction. Each gas is one molecule in a box, at the same cutoff. Structures were converged on r²SCAN+rVV10's own forces, to 0.03 eV/Å unless a doubt says otherwise, by our optimiser, in which a learned potential only chooses the next point. Each energy is then a single point with a search for lower electronic states, magnetic ones included. The values in HSE06-D3(BJ), rev-vdW-DF2, RPBE and ωB97M-V are such single points on r²SCAN+rVV10's structures, and not those methods' own minima or saddles. RPBE has no dispersion term, so can put a state that dispersion binds, as it does a large adsorbed molecule, far too high.", "search": "Paths were searched with the potential PET-MAD (PET-MAD-S 1.6, learned from r²SCAN without spin), with D3(BJ) added. From 45 choices of reacting atoms it relaxed 199 poses with the bonds half made, tried to climb from 31 of them to saddles, and drove the bonds from 20 other starts, and found 39 paths, repeats included. The choices were of these sorts: B goes to a terminal F of the same Hf atom; B goes to a terminal F that isn't bonded to that Hf atom; B goes to a bridging F of the same Hf atom; B goes to a bridging F that isn't bonded to that Hf atom. 3 of the lowest paths were then tried in the DFT run that gave the path that was first chosen. Each saddle has a negative curvature in DFT, and was followed down on both sides. A lower path, or another reaction altogether, may exist. Any barrier between the gas and the path's start wasn't searched for in DFT. Where a path's products lie above its saddle, it was ranked mostly by their energy in the potential. The chosen path began with the reagent's centre already on the anion, so DFT also sought the way there, by drawing that bond apart. The given path starts with the steps that it found. The potential also searched for deeper bound states, from about 30 starts in which the ligand had already passed. By the potential, none was deep enough for its rise to the products to exceed the path's largest. DFT relaxed the adsorbed complex from a given start, which was a minimum of the path that was first chosen.", "zero_point_terms": "They are harmonic, from the vibrations of 6 atoms at and around the reacting bonds, with all the others held.", "warnings": "The optimiser's points go through the program's interface for dynamics, which can warn of a trajectory's energy whenever the search jumps to an unrelated structure. A real change of electronic state at a given structure shows against its single point, and is then listed as a doubt."}, "known_errors": ["This sort missed our check against the temperatures at which chlorosilanes begin to exchange Cl for F on fluoride powders, which tests only an order. Over 14 cases, the path's highest point over the free reagent in r²SCAN+rVV10 put 16 of 22 like pairs (73%) in the measured order, where the mark was 75% and chance gives 50%. No other reagent or sort of surface was tested. Si(CH₃)₄, which doesn't react, lay above SiCl₄ on 5 of the 5 fluorides that have both values, where the mark was 5 of 6. No single step's measured barrier was found.", "A search with twice the effort and another seed led DFT to a highest saddle or a product over 0.1 eV lower in 8 of 28 repeated cases (by up to 1.19 eV), and to another sort of outcome in 3. On bare oxides alone, it found a lower one in 4 of 7. A finer k-mesh changed 14 cases' energies by 0.003 eV on average (0.4% of their mean size), and by at most 0.01.", "Molecules and crystals passed our check of the changes between like cases, against measured or tabulated enthalpies, which include the vibrations that these energies lack. r²SCAN+rVV10's mean errors, with their shares of the enthalpies' mean size, were 0.17 eV (5%) for 19 sublimations of halides, 0.10 eV (9%) for 13 gaseous dimers and adducts, 0.31 eV (33%) for 9 gas reactions that each exchange two to four F for Cl (half of it from InF₃ alone) and 0.33 eV (35%) for 4 reactions that form gaseous acetylacetonates. In the first two groups its values mostly lie above the enthalpies. On r²SCAN+rVV10's structures the four shares were 4, 8, 50 and 52% in HSE06-D3(BJ); 11, 10, 39 and 46% in rev-vdW-DF2; 43, 42, 41 and 53% in RPBE; 4, 5, 35 and 24% in ωB97M-V.", "Energies are electronic ones, extrapolated to no smearing, with no zero-point, thermal or entropy terms and no spin–orbit coupling. They hold for this slab and coverage, and the slab's size wasn't varied for this case."], "doubts": ["Some of these results are doubtful; see the notes after them."], "reacting_bonds": {"site_and_mechanism": "B goes to a terminal F of the same Hf atom", "bonds_to_form": ["Br134–Hf112", "B133–F131"], "bonds_to_break": ["B133–Br134"], "bonds_free_to_break_or_stay": ["F131–Hf112"]}, "outcome": "Two saddles were found on the path. The step's largest rise is from the adsorbed complex to the products apart. ", "values": [{"quantity": "barrier", "definition": "The energy of saddle 2 less that of the adsorbed complex. It's the path's largest rise from a minimum to a later saddle. The path itself starts 0.05 eV above the latter, and no barrier between those two was calculated.", "eV": {"r²SCAN+rVV10": 0.49, "HSE06-D3(BJ)": 0.54, "rev-vdW-DF2": 0.6, "RPBE": 1.13, "ωB97M-V": 0.44}, "agreement": "The slab's 4 methods with dispersion span 0.16 eV, or 33% of r²SCAN+rVV10's value.", "zero_point_term_to_add_eV": {"r²SCAN+rVV10": 0.01}}, {"quantity": "saddle's energy from the gas", "definition": "The energy of saddle 2 less that of the reactants apart. It's negative where the saddle lies below the gas's level.", "eV": {"r²SCAN+rVV10": 0.04, "HSE06-D3(BJ)": -0.05, "rev-vdW-DF2": 0.26, "RPBE": 1.43, "ωB97M-V": -0.05}, "agreement": "The slab's 4 methods with dispersion disagree on the sign, and span 0.31 eV. RPBE, without dispersion, has the same sign as r²SCAN+rVV10.", "zero_point_term_to_add_eV": {"r²SCAN+rVV10": 0.02}}, {"quantity": "reverse barrier", "definition": "The energy of saddle 2 less that of the path's end. It's the largest such rise on the way back from the path's end.", "eV": {"r²SCAN+rVV10": 0.21, "HSE06-D3(BJ)": 0.26, "rev-vdW-DF2": 0.19, "RPBE": 0.15, "ωB97M-V": 0.24}, "agreement": "The slab's 4 methods with dispersion span 0.07 eV, or 33% of r²SCAN+rVV10's value.", "zero_point_term_to_add_eV": {"r²SCAN+rVV10": -0.02}}, {"quantity": "largest rise", "definition": "Each method's own largest rise from one state to a later one, between the reactants and the products, among the states that it calculated. In r²SCAN+rVV10 it's from the adsorbed complex to the products apart.", "eV": {"r²SCAN+rVV10": 1.05, "HSE06-D3(BJ)": 1.02, "rev-vdW-DF2": 0.97, "RPBE": 1.43, "ωB97M-V": 1.0}, "agreement": "The slab's 4 methods with dispersion span 0.08 eV, or 8% of r²SCAN+rVV10's value.", "zero_point_term_to_add_eV": {"r²SCAN+rVV10": 0.01}}, {"quantity": "adsorption energy", "definition": "The energy of the adsorbed complex less that of the reactants apart. It's negative where the gas binds, before it reacts. Only places near the reacting sites were searched.", "eV": {"r²SCAN+rVV10": -0.46, "HSE06-D3(BJ)": -0.59, "rev-vdW-DF2": -0.34, "RPBE": 0.31, "ωB97M-V": -0.49}, "agreement": "The slab's 4 methods with dispersion agree on the sign, and span 0.25 eV, or 54% of r²SCAN+rVV10's value. RPBE, without dispersion, has the opposite sign to r²SCAN+rVV10.", "zero_point_term_to_add_eV": {"r²SCAN+rVV10": 0.01}}, {"quantity": "reaction energy", "definition": "The energy of the products apart less that of the reactants apart. It's negative where the step releases energy. The surface after was relaxed from this path's end, and may not be in its lowest form.", "eV": {"r²SCAN+rVV10": 0.59, "HSE06-D3(BJ)": 0.43, "rev-vdW-DF2": 0.63, "RPBE": 0.99, "ωB97M-V": 0.51}, "agreement": "The slab's 4 methods with dispersion agree on the sign, and span 0.20 eV, or 34% of r²SCAN+rVV10's value. RPBE, without dispersion, has the same sign as r²SCAN+rVV10.", "zero_point_term_to_add_eV": {"r²SCAN+rVV10": 0.02}}, {"quantity": "reaction energy before anything leaves", "definition": "The energy of the path's end less that of the reactants apart.", "eV": {"r²SCAN+rVV10": -0.18, "HSE06-D3(BJ)": -0.31, "rev-vdW-DF2": 0.07, "RPBE": 1.28, "ωB97M-V": -0.29}, "agreement": "The slab's 4 methods with dispersion disagree on the sign, and span 0.38 eV, at least twice the size of r²SCAN+rVV10's value. RPBE, without dispersion, has the opposite sign to r²SCAN+rVV10.", "zero_point_term_to_add_eV": {"r²SCAN+rVV10": 0.03}}, {"quantity": "desorption energy of what leaves", "definition": "The energy of the products apart less that of the path's end. It includes the surface's relaxation afterwards, and no barrier to it was searched for.", "eV": {"r²SCAN+rVV10": 0.77, "HSE06-D3(BJ)": 0.74, "rev-vdW-DF2": 0.56, "RPBE": -0.29, "ωB97M-V": 0.8}, "agreement": "The slab's 4 methods with dispersion agree on the sign, and span 0.24 eV, or 31% of r²SCAN+rVV10's value. RPBE, without dispersion, has the opposite sign to r²SCAN+rVV10.", "zero_point_term_to_add_eV": {"r²SCAN+rVV10": -0.02}}, {"quantity": "reaction energy once the surface has settled", "definition": "The same equation's energy, with the surface after in the lowest form that a separate search found for the ligand on that atom. It was relaxed by DFT, at a cutoff of 570 eV throughout, and no path to it was calculated. This record's doubts don't cover that form.", "eV": {"r²SCAN+rVV10": -0.22, "rev-vdW-DF2": -0.17, "RPBE": 0.03, "HSE06-D3(BJ)": -0.33, "ωB97M-V": -0.29}, "agreement": "The slab's 4 methods with dispersion agree on the sign, and span 0.16 eV, or 73% of r²SCAN+rVV10's value."}], "rate_constants": {"about": "log₁₀ of rates in s⁻¹ over one saddle at one site, by harmonic transition-state theory. Each takes its method's energies, and r²SCAN+rVV10's quantum vibrations of the atoms that the zero-point terms cover, with those under 50 cm⁻¹ raised to that. The spread is that of the methods with dispersion. It isn't the whole error, since tunnelling, other paths, anharmonic motion and the other atoms' entropy are left out. None is given where a barrier is too low for the theory, or from a molecule that the method binds by under 3kT. They haven't been checked against measurements, and aren't rates of growth or etching.", "tables": [{"of": "From the gas over saddle 2. It's for a free site and an ideal gas at 1 Torr, and holds while adsorbed molecules mostly desorb again. None is given where they would mostly fill the site. The products lie above this saddle, so the whole step can be far slower.", "rates": [{"celsius": 150, "log10_per_second": {"r²SCAN+rVV10": -0.9, "HSE06-D3(BJ)": 0.2, "rev-vdW-DF2": -3.5, "RPBE": -17.5, "ωB97M-V": 0.2}, "spread_in_decades": 3.7}, {"celsius": 250, "log10_per_second": {"r²SCAN+rVV10": -0.6, "HSE06-D3(BJ)": 0.2, "rev-vdW-DF2": -2.7, "RPBE": -14.0, "ωB97M-V": 0.2}, "spread_in_decades": 2.9}, {"celsius": 350, "log10_per_second": {"r²SCAN+rVV10": -0.4, "HSE06-D3(BJ)": 0.3, "rev-vdW-DF2": -2.2, "RPBE": -11.7, "ωB97M-V": 0.3}, "spread_in_decades": 2.5}]}, {"of": "From the adsorbed complex over saddle 2. The molecule can desorb instead, so this doesn't rank gases by how readily they react. The products lie above this saddle, so the whole step can be far slower.", "rates": [{"celsius": 150, "log10_per_second": {"r²SCAN+rVV10": 6.0, "HSE06-D3(BJ)": 5.5, "rev-vdW-DF2": 4.7, "RPBE": null, "ωB97M-V": 6.6}, "spread_in_decades": 1.9}, {"celsius": 250, "log10_per_second": {"r²SCAN+rVV10": 7.1, "HSE06-D3(BJ)": 6.7, "rev-vdW-DF2": 6.1, "RPBE": null, "ωB97M-V": 7.7}, "spread_in_decades": 1.6}, {"celsius": 350, "log10_per_second": {"r²SCAN+rVV10": 7.9, "HSE06-D3(BJ)": 7.5, "rev-vdW-DF2": 7.0, "RPBE": null, "ωB97M-V": 8.3}, "spread_in_decades": 1.3}]}, {"of": "Backwards from the path's end over saddle 2. The molecule can desorb instead, so this doesn't rank gases by how readily they react.", "rates": [{"celsius": 150, "log10_per_second": {"r²SCAN+rVV10": 10.1, "HSE06-D3(BJ)": 9.6, "rev-vdW-DF2": 10.4, "RPBE": null, "ωB97M-V": 9.8}, "spread_in_decades": 0.8}, {"celsius": 250, "log10_per_second": {"r²SCAN+rVV10": 10.6, "HSE06-D3(BJ)": 10.1, "rev-vdW-DF2": 10.9, "RPBE": null, "ωB97M-V": 10.4}, "spread_in_decades": 0.8}, {"celsius": 350, "log10_per_second": {"r²SCAN+rVV10": 10.9, "HSE06-D3(BJ)": 10.5, "rev-vdW-DF2": 11.1, "RPBE": null, "ωB97M-V": 10.7}, "spread_in_decades": 0.6}]}]}, "states": {"about": "All of these are r²SCAN+rVV10's, unless a key names another method. An atom's number is its place in the cell, and a bonded neighbour is any atom within about 1.3 times the sum of the covalent radii, which at a saddle can be a mere contact. Energies count from the surface before the step, with any arriving gas far away. An imaginary wavenumber is from DFT's curvature along a direction that the optimiser's model gave, so its size is a lower limit. Stiff vibrations are the harmonic ones above 1300 cm⁻¹, of the atoms around the reacting bonds alone. A slab's gap and edges are those of the whole thin slab at its k-points, surface states and underside included, so they aren't the material's own. Where a molecule has no bound empty level, its LUMO is a state of its box. The dipole is the whole cell's, and is positive where its positive end is on top.", "in_order": [{"state": "the surface before the step", "is": "a minimum", "lengths_Å": {"F131–Hf112": 1.89}, "bonded_neighbours_Å": {"Hf112": "F131 1.89, F102 2.18, F119 2.21, F122 2.32, F116 2.42, O109 2.02, O89 2.15, O86 2.17", "F131": "Hf112 1.89"}, "bader_charges_e": {"Hf112": 2.82, "F131": -0.67}, "gap_eV": {"r²SCAN+rVV10": 5.26, "HSE06-D3(BJ)": 6.45}, "band_edges_from_the_vacuum_eV": {"r²SCAN+rVV10": {"highest_filled": -9.73, "lowest_empty": -4.48}, "HSE06-D3(BJ)": {"highest_filled": -10.62, "lowest_empty": -4.17}}, "dipole_e_Å": 0.02}, {"state": "the arriving gas", "is": "a molecule of BBr₃", "lengths_Å": {"B133–Br134": 1.9}, "bonded_neighbours_Å": {"B133": "Br136 1.90, Br134 1.90, Br135 1.90", "Br134": "B133 1.90"}, "bader_charges_e": {"B133": 1.73, "Br134": -0.58}, "homo_lumo_gap_eV": {"r²SCAN+rVV10": 4.63, "HSE06-D3(BJ)": 5.41}}, {"state": "the adsorbed complex", "is": "a minimum off the path, the lowest that was found with the gas whole, which may lie at another site", "energy_eV": -0.46, "lengths_Å": {"B133–Br134": 1.89, "Br136–Hf112": 4.08, "Br136–Hf104": 4.11}, "bonded_neighbours_Å": {"Hf104": "O109 1.96, O83 1.98, O91 2.23, F125 2.01, F117 2.05, F94 2.13, F101 2.35", "Hf112": "F131 1.89, F102 2.18, F119 2.21, F122 2.31, F116 2.43, O109 2.02, O89 2.14, O86 2.17", "B133": "Br134 1.89, Br135 1.90, Br136 1.91", "Br134": "B133 1.89", "Br136": "B133 1.91"}, "bader_charges_e": {"Hf104": 2.77, "Hf112": 2.82, "B133": 1.73, "Br134": -0.56, "Br136": -0.56, "sum over the atoms from the gas": 0.05}, "gap_eV": {"r²SCAN+rVV10": 3.05, "HSE06-D3(BJ)": 3.91}, "dipole_e_Å": 0.11}, {"state": "the path's start", "is": "a minimum", "energy_eV": -0.4, "lengths_Å": {"Br134–Hf112": 4.29, "B133–F131": 3.06, "B133–Br134": 1.91, "F131–Hf112": 1.89}}, {"state": "saddle 1", "is": "a saddle", "energy_eV": -0.17, "lengths_Å": {"Br134–Hf112": 3.69, "B133–F131": 1.78, "B133–Br134": 1.98, "F131–Hf112": 1.99}, "angles_deg": {"B133–Br134–Hf112": 69, "F131–Hf112–Br134": 51, "Br134–B133–F131": 100, "Hf112–F131–B133": 137}, "imaginary_wavenumber_per_cm": 161, "bonded_neighbours_Å": {"Hf112": "F131 1.99, F102 2.18, F119 2.19, F122 2.26, F116 2.45, O109 2.00, O89 2.10, O86 2.13", "F131": "B133 1.78, Hf112 1.99", "B133": "F131 1.78, Br136 1.93, Br135 1.95, Br134 1.98", "Br134": "B133 1.98"}, "bader_charges_e": {"Hf112": 2.84, "F131": -0.75, "B133": 1.74, "Br134": -0.57}, "gap_eV": {"r²SCAN+rVV10": 2.29, "HSE06-D3(BJ)": 3.15}, "dipole_e_Å": -0.35}, {"state": "intermediate 1", "is": "a minimum", "energy_eV": -0.22, "lengths_Å": {"Br134–Hf112": 3.05, "B133–F131": 1.51, "B133–Br134": 2.08, "F131–Hf112": 2.13}}, {"state": "saddle 2", "is": "a saddle", "energy_eV": 0.04, "lengths_Å": {"Br134–Hf112": 2.89, "B133–F131": 1.4, "B133–Br134": 2.61, "F131–Hf112": 2.24}, "angles_deg": {"B133–Br134–Hf112": 74, "F131–Hf112–Br134": 68, "Br134–B133–F131": 87, "Hf112–F131–B133": 130}, "imaginary_wavenumber_per_cm": 114, "bonded_neighbours_Å": {"Hf112": "O109 2.00, O89 2.13, O86 2.14, F119 2.17, F102 2.21, F122 2.22, F131 2.24, F116 2.53, Br134 2.89", "F131": "B133 1.40, Hf112 2.24", "B133": "F131 1.40, Br136 1.89, Br135 1.90", "Br134": "Hf112 2.89, Hf104 3.23"}, "bader_charges_e": {"Hf112": 2.79, "F131": -0.86, "B133": 1.92, "Br134": -0.56}, "gap_eV": {"r²SCAN+rVV10": 3.37, "HSE06-D3(BJ)": 4.27}, "dipole_e_Å": 0.22, "other_bonds_since_the_reactants": "Hf104–Br134 formed"}, {"state": "the path's end", "is": "a minimum", "energy_eV": -0.18, "lengths_Å": {"Br134–Hf112": 2.89, "B133–F131": 1.37, "B133–Br134": 3.91, "F131–Hf112": 2.32}, "bonded_neighbours_Å": {"Hf112": "O109 2.02, O86 2.11, O89 2.11, F119 2.18, F122 2.21, F102 2.24, F131 2.32, F116 2.48, Br134 2.89", "F131": "B133 1.37, Hf112 2.32", "B133": "F131 1.37, Br136 1.87, Br135 1.88", "Br134": "Hf104 2.79, Hf112 2.89"}, "bader_charges_e": {"Hf112": 2.79, "F131": -0.86, "B133": 2.01, "Br134": -0.57}, "gap_eV": {"r²SCAN+rVV10": 3.89, "HSE06-D3(BJ)": 4.82}, "dipole_e_Å": 0.42, "other_bonds_since_the_reactants": "Hf104–Br134 formed, and Hf108–F126 parted"}, {"state": "the surface after the step", "is": "a minimum", "lengths_Å": {"Br134–Hf112": 2.76}, "bonded_neighbours_Å": {"Hf112": "O109 2.01, O86 2.07, O89 2.08, F119 2.18, F102 2.24, F122 2.26, F116 2.42, Br134 2.76", "Br134": "Hf112 2.76, Hf104 2.92"}, "bader_charges_e": {"Hf112": 2.75, "Br134": -0.57}, "gap_eV": {"r²SCAN+rVV10": 3.84, "HSE06-D3(BJ)": 4.8}, "band_edges_from_the_vacuum_eV": {"r²SCAN+rVV10": {"highest_filled": -8.28, "lowest_empty": -4.44}, "HSE06-D3(BJ)": {"highest_filled": -8.89, "lowest_empty": -4.1}}, "dipole_e_Å": 0.1, "other_bonds_since_the_reactants": "Hf104–Br134 formed, and Hf108–F126 parted"}, {"state": "the leaving gas", "is": "a molecule of BBr₂F", "lengths_Å": {"B133–F131": 1.31}, "stiff_vibrations_per_cm": [1314], "bonded_neighbours_Å": {"F131": "B133 1.31", "B133": "F131 1.31, Br135 1.90, Br136 1.90"}, "bader_charges_e": {"F131": -0.84, "B133": 2.03}, "homo_lumo_gap_eV": {"r²SCAN+rVV10": 5.66, "HSE06-D3(BJ)": 6.46}}]}, "structures": {"about": "Positions in Å of the reacting groups and the atoms that hold them, with the vacuum along +z. The minima and saddles are r²SCAN+rVV10's. The slab is periodic in its plane, so two bonded atoms may be printed a cell apart.", "the path's start": "Hf104 -1.82 -0.39 14.58; Hf112 -1.42 3.30 15.02; F131 -1.13 3.81 16.82; B133 -2.23 2.31 19.25; Br134 -1.65 0.69 18.42; Br135 -4.05 2.83 19.13; Br136 -0.99 3.35 20.23", "saddle 1": "Hf104 -1.82 -0.41 14.57; Hf112 -1.42 3.28 15.00; F131 -0.98 3.99 16.80; B133 -1.39 3.61 18.50; Br134 -1.92 1.71 18.30; Br135 -2.84 4.87 18.81; Br136 0.29 3.92 19.40", "saddle 2": "Hf104 -1.84 -0.37 14.63; Hf112 -1.44 3.20 15.02; F131 -0.90 4.22 16.95; B133 -1.11 3.80 18.27; Br134 -1.69 1.44 17.30; Br135 -2.77 4.36 19.01; Br136 0.45 3.49 19.29", "the path's end": "Hf104 -1.85 -0.32 14.72; Hf112 -1.46 3.21 14.99; F131 -0.97 4.19 17.04; B133 -1.11 4.89 18.20; Br134 -1.60 1.19 17.05; Br135 -2.82 5.56 18.62; Br136 0.39 4.99 19.31"}, "notes_on_the_results": {"doubts": ["By the surface after the step, Hf108–F126 parted too. The equation doesn't show that, and the energies include it.", "This path leaves the surface 0.81 eV above its lowest form, so its reaction energy, and any rise to its products, overstate what the exchange has to cost."]}, "run_times": ["search for a molecule's low forms with the learned potential OrbMol-v2, 2 runs (4 atoms): 11 to 13 s each on 8 vCPUs (AMD EPYC).", "search for the step's paths with the learned potential PET-MAD and D3(BJ) (136 atoms): 3,329 s on 16 vCPUs (Intel Xeon).", "r²SCAN+rVV10 relaxation, with the learned potential PET-MAD choosing the steps, 14 runs (132 to 136 atoms): 49 to 239 s each on 16 vCPUs (AMD EPYC, AMD EPYC 9755, Intel Xeon, Intel Xeon 6975P-C).", "r²SCAN+rVV10 single point, with a search for lower electronic states, 22 runs (132 to 136 atoms): 105 to 271 s each on 16 vCPUs (AMD EPYC, AMD EPYC 9755, Intel Xeon, Intel Xeon 6975P-C).", "r²SCAN+rVV10 relaxation of a molecule in the DFT code, with the learned potential PET-MAD choosing the steps, 3 runs (4 atoms): 14 to 42 s each on 8 vCPUs (AMD EPYC).", "r²SCAN+rVV10 single point of a molecule in the DFT code, with a search for lower electronic states, 5 runs (4 atoms): 17 to 60 s each on 8 vCPUs (AMD EPYC).", "r²SCAN+rVV10 search for saddles and their ends in the DFT code, with the learned potential PET-MAD choosing the steps, 2 runs (136 atoms): 1,195 to 1,309 s each on 16 vCPUs (AMD EPYC 9755, Intel Xeon).", "rev-vdW-DF2 single point of a molecule in the DFT code, with a search for lower electronic states, 4 runs (4 atoms): 21 to 47 s each on 8 vCPUs (AMD EPYC, Intel Xeon).", "RPBE single point of a molecule in the DFT code, with a search for lower electronic states, 4 runs (4 atoms): 10 to 20 s each on 8 vCPUs (AMD EPYC).", "HSE06-D3(BJ) single point of a molecule in the DFT code, with a search for lower electronic states, 3 runs (4 atoms): 32 to 46 s each on 8 vCPUs (AMD EPYC, Intel Xeon).", "ωB97M-V single point of a molecule in the DFT code, with a search for lower electronic states, 3 runs (4 atoms): 78 to 163 s each on 8 vCPUs (AMD EPYC, Intel Xeon).", "rev-vdW-DF2 single point, with a search for lower electronic states, 3 runs (132 atoms): 56 to 131 s each on 16 vCPUs (AMD EPYC, Intel Xeon).", "RPBE single point, with a search for lower electronic states, 3 runs (132 atoms): 46 to 94 s each on 16 vCPUs (AMD EPYC).", "HSE06-D3(BJ) single point, with a search for lower electronic states, 3 runs (132 atoms): 22 to 28 s each on one H200.", "ωB97M-V single point, with a search for lower electronic states, 3 runs (132 atoms): 51 to 54 s each on one H200.", "rev-vdW-DF2 single points on 4 structures in the DFT code, with a search for lower electronic states (136 atoms): 389 s on 16 vCPUs (AMD EPYC).", "RPBE single points on 4 structures in the DFT code, with a search for lower electronic states (136 atoms): 345 s on 16 vCPUs (AMD EPYC).", "HSE06-D3(BJ) single points on 4 structures in the DFT code, with a search for lower electronic states (136 atoms): 77 s on one H200.", "ωB97M-V single points on 4 structures in the DFT code, with a search for lower electronic states (136 atoms): 192 s on one H200.", "r²SCAN+rVV10 force constants by finite differences in the DFT code, 11 runs (132 to 136 atoms): 227 to 2,006 s each on 16 vCPUs (AMD EPYC, AMD EPYC 9755, Intel Xeon, Intel Xeon 6975P-C).", "r²SCAN+rVV10 force constants by finite differences in the DFT code, 2 runs (4 atoms): 119 to 142 s each on 8 vCPUs (AMD EPYC, Intel Xeon).", "search for bound states with the learned potential PET-MAD and D3(BJ), 2 runs (136 atoms): 296 to 380 s each on 16 vCPUs (AMD EPYC).", "r²SCAN+rVV10 search for a saddle and its ends in the DFT code, with the learned potential PET-MAD choosing the steps (136 atoms): 814 s on 16 vCPUs (Intel Xeon).", "rev-vdW-DF2 single points on 5 structures in the DFT code, with a search for lower electronic states (136 atoms): 589 s on 16 vCPUs (Intel Xeon 6975P-C).", "RPBE single points on 5 structures in the DFT code, with a search for lower electronic states (136 atoms): 566 s on 16 vCPUs (AMD EPYC 9755).", "HSE06-D3(BJ) single points on 5 structures in the DFT code, with a search for lower electronic states (136 atoms): 110 s on one H100.", "ωB97M-V single points on 5 structures in the DFT code, with a search for lower electronic states (136 atoms): 281 s on one H100.", "search for low forms with the learned potential PET-MAD and D3(BJ) (132 atoms): 2,081 s on 16 vCPUs (AMD EPYC).", "r²SCAN+rVV10 relaxation of a molecule in the DFT code, with the learned potential OrbMol-v2 choosing the steps, 2 runs (4 atoms): 14 to 15 s each on 16 vCPUs (AMD EPYC).", "HSE06-D3(BJ) single point of a molecule in the DFT code, with a search for lower electronic states (4 atoms): 11 s on one H200.", "ωB97M-V single point of a molecule in the DFT code, with a search for lower electronic states (4 atoms): 12 s on one H200."]}